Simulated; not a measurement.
{"formula": "HgNO2", "space_group": "P2_1/c", "property": "effective masses", "method": {"name": "r²SCAN+rVV10 without spin–orbit coupling or phonons, as the bare bands' conductivity masses, averaged over each edge's carriers at 300 K", "program": "The DFT code and BoltzTraP2 26.3.1", "known_error": "We have no test on crystals of molecules, whose masses depend strongly on the functional, and whose real carriers often hop as small polarons."}, "notes": ["A carrier's mass is the harmonic mean over directions.", "The distance to the next band is the least at one k-point, among the states within 0.1 eV of the edge.", "Spin–orbit coupling on its heavy atoms can change the masses markedly.", "Coordinates of k are in the reciprocal axes of the conventional cell.", "The remaining notes are on the crystal's structure and ground state.", "In a crystal of molecules, the gap in r²SCAN+rVV10 was typically 35 to 45% narrower than by G₀W₀ in our tests."], "values": {"electron_mass_mₑ": 2.3, "electron_masses_by_direction_mₑ": {"along b": 2.1, "at 3° from c": 2.3, "at 3° from the normal to the bc plane": 2.6}, "electron_density_of_states_mass_mₑ": 2.3, "effective_density_of_conduction_states_at_300_K_per_cm3": 8.7e+19, "conduction_bottom_at": "Γ", "distance_to_the_next_conduction_band_eV": 0.12, "hole_mass_mₑ": 1.2, "hole_masses_by_direction_mₑ": {"along b": 0.63, "at 19° from the normal to the bc plane": 1.2, "at 19° from c": 9.1}, "hole_density_of_states_mass_mₑ": 1.8, "effective_density_of_valence_states_at_300_K_per_cm3": 6.1e+19, "valence_top_at": "zone-boundary point k = (0.5, 0, 0)", "distance_to_the_next_valence_band_eV": 0.46}, "structure": {"cell": {"a": 4.144, "b": 10.736, "c": 6.094, "beta": 108.64}, "sites": [["Hg", "4e", 0.1505, 0.0844, 0.1447], ["N", "4e", 0.3143, 0.711, -0.0022], ["O", "4e", 0.2302, 0.6064, 0.0411], ["O", "4e", 0.3845, 0.2434, 0.3884]], "relaxed_in": "r²SCAN+rVV10", "starting_structure": "a calculated one from the Materials Project"}, "ground_state": {"method": "r²SCAN+rVV10", "program": "dft", "energy_above_hull_meV_per_atom": 147, "magnetic_order": "none"}, "run_times": {"this_property": ["r²SCAN+rVV10 single point with band energies, 5 runs (16 atoms, 40 k-points): from 8 s (bands at 80 k-points) to 15 s (bands at 320 k-points) on 16 vCPUs, summing to 64 s.", "BoltzTraP2, band interpolation and Boltzmann transport (16 atoms, 4 bands, 593 irreducible k-points): 9 s on 4 vCPUs (AMD EPYC).", "Together these used 18 vCPU-minutes."]}}